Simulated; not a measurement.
{"material": "amorphous In₈₃Hf₁₇ oxide", "family": "amorphous oxide semiconductors", "design": {"base": "In", "second": "Hf", "second_percent": 17, "third": null, "third_percent": 0, "fourth": null, "fourth_percent": 0}, "nominal_atomic_percent": {"Hf": 6.58, "In": 32.11, "O": 61.32}, "method": "One cell of this glass, which learned potentials quenched from the melt and DFT then relaxed. One cell's values scatter about the glass's. Springs kept the hot anions from pairing. So fast a quench leaves more disorder than a real glass has, and the composition may really crystallise or unmix. VASP then calculated the cells in r²SCAN+rVV10 at one k-point, without spin. A cell counts as relaxed if no force is over 0.15 eV/Å. A learned potential proposes how the ions follow a strain or a field, and directions in which it slides are pinned. That can leave one cell's modulus a fifth too high. The moduli are Voigt's averages, an upper bound. Neighbours are counted within 1.32 times the cation's usual distance to its three nearest anions, and their means are over the cations. The mean bond length averages each kind of bond's median. The formation energy is from the elements' crystals and molecules, whose runs had their own cutoff and k-meshes, with no correction. The electrons' responses are plain r²SCAN's. ε∞ is from our DFT code, by perturbation theory on a 3×3×3 mesh, with the cells as VASP had relaxed them. The ions' part of κ is VASP's, with Born charges from a finite field at one k-point. The spectrum is VASP's, of independent electrons on a 3×3×3 mesh, with the empty bands raised by HSE06's shift. Tauc's line is fitted where α is 30,000 to 200,000 per cm, and no gap is given where it ends well below the cells' lowest transitions. The index is at 633 nm, from our DFT code's ε∞, with that spectrum's dispersion.", "check_against_measurements": {"summary": "Against measurements on dense films and bulk glasses of oxides and oxynitrides, this method's mean error, and its root-mean-square error in a change, were: density 1% low and 5% (45 cases); Young's modulus 18% low and 21% (29 cases); index 1% high and 3% (34 cases); dielectric constant κ 3% low and 37% (76 cases); Tauc gap 13% low and 23% (31 cases, and 1 with no value). Over amorphous materials of all sorts, they were 1% high and 2% for 50 bond lengths, and 1% high and 13% for 53 coordination numbers. No formation energy or thermal conductivity was compared. Those cases had ε∞ from VASP's finite field at one k-point, so the index and κ with our DFT code's ε∞ haven't been compared with measurements.", "properties": {"density": {"bar": "met", "least_change_taken_as_resolved": "12%"}, "Young's modulus": {"bar": "missed, with an error in a change of 21% (23% among films), against a bar of 11% and 64% for predicting no change", "least_change_taken_as_resolved": "26%"}, "refractive index": {"bar": "missed, with an error in a change of 4.1% among films, against a bar of 3.5% and 19% for predicting no change", "least_change_taken_as_resolved": "7%"}, "dielectric constant κ": {"bar": "missed, with an error in a change of 37% (45% among films), against a bar of 15% and 90% for predicting no change", "least_change_taken_as_resolved": "57%"}, "mean bond length": {"bar": "missed, with an error in a change of 2.7% among films, against a bar of 2% and 22% for predicting no change", "least_change_taken_as_resolved": "4%"}, "mean coordination number": {"bar": "missed, with an error in a change of 13% (15% among films), against a bar of 10% and 69% for predicting no change", "least_change_taken_as_resolved": "17%"}}}, "atoms_in_the_cell": {"Hf": 6, "In": 32, "O": 60}, "density_g_per_cm3": 7.339, "youngs_modulus_gpa": 111.257, "mean_coordination": 5.789, "mean_bond_length_angstrom": 2.153, "formation_energy_ev_per_atom": -2.114, "static_dielectric_constant": 16.771, "refractive_index": 2.148, "bulk_modulus_gpa": 115.332, "shear_modulus_gpa": 41.538, "electronic_dielectric_constant": 4.404, "hse06_gap_between_levels_at_gamma_ev": 2.733, "failures": [], "structure_from_the_learned_potential": {"cubic_cell_side_angstrom": 10.908, "positions_angstrom": {"Hf": [[9.77, 10.719, 4.395], [2.763, 7.232, 6.811], [9.789, 5.193, 10.286], [4.854, 9.928, 4.612], [7.572, 10.888, 6.73], [4.919, 1.604, 10.292]], "In": [[3.704, 3.661, 2.429], [5.797, 4.495, 10.302], [8.033, 0.967, 9.904], [4.406, 9.419, 9.332], [10.523, 2.334, 8.238], [0.948, 5.306, 2.087], [6.541, 3.998, 4.878], [4.814, 7.09, 1.204], [0.429, 10.752, 10.127], [9.839, 8.155, 7.402], [1.982, 8.351, 3.486], [2.619, 9.955, 1.051], [0.189, 2.302, 1.242], [7.869, 4.985, 2.009], [4.198, 1.487, 6.756], [2.433, 4.599, 10.22], [4.205, 4.399, 7.562], [7.487, 3.537, 7.728], [4.578, 6.431, 4.092], [0.681, 7.85, 10.16], [6.378, 1.933, 2.514], [6.261, 7.122, 7.143], [1.779, 0.735, 3.968], [9.668, 8.282, 1.829], [9.711, 2.78, 4.779], [7.534, 7.825, 4.313], [8.011, 8.512, 9.955], [1.223, 10.49, 6.656], [10.234, 6.119, 4.589], [6.253, 9.88, 1.411], [0.552, 5.082, 7.644], [1.934, 4.093, 5.094]], "O": [[5.728, 0.353, 5.915], [1.161, 6.056, 5.824], [9.162, 4.079, 8.737], [3.111, 10.906, 5.686], [5.706, 3.085, 6.669], [4.466, 10.664, 0.294], [4.411, 8.039, 7.75], [7.691, 4.986, 10.902], [10.568, 6.566, 8.704], [2.341, 2.625, 3.673], [5.029, 2.906, 1.02], [1.948, 3.666, 1.179], [2.855, 3.062, 6.694], [2.824, 5.376, 3.348], [9.375, 7.084, 0.114], [0.931, 0.734, 8.316], [6.029, 5.257, 8.269], [5.681, 5.549, 2.413], [6.456, 8.936, 5.757], [4.352, 0.529, 8.638], [6.547, 2.533, 9.474], [3.827, 5.674, 5.93], [5.797, 8.363, 10.734], [2.337, 9.201, 9.894], [5.112, 2.977, 3.844], [9.297, 9.925, 6.302], [0.452, 9.228, 0.935], [8.783, 9.299, 3.435], [3.983, 3.285, 9.452], [0.621, 3.873, 9.421], [0.261, 1.052, 5.491], [9.966, 1.484, 10.409], [8.517, 1.53, 7.792], [2.544, 5.763, 8.277], [4.167, 5.615, 10.853], [3.497, 8.137, 4.974], [0.359, 7.127, 2.988], [6.71, 0.967, 0.622], [3.128, 10.261, 3.116], [8.326, 1.069, 5.05], [5.88, 0.029, 3.178], [0.706, 9.712, 4.398], [10.467, 1.318, 3.027], [8.356, 4.037, 5.824], [10.118, 9.234, 9.261], [0.953, 5.994, 0.089], [0.031, 4.324, 3.857], [10.059, 4.205, 1.167], [7.202, 10.301, 8.735], [1.624, 0.869, 0.638], [1.188, 8.489, 7.117], [6.378, 6.155, 5.204], [2.998, 7.927, 1.697], [8.216, 9.558, 0.786], [7.926, 7.539, 8.206], [8.656, 6.566, 3.012], [0.093, 3.475, 6.472], [7.85, 3.281, 3.172], [5.638, 8.314, 3.129], [9.062, 7.215, 5.736]]}}, "structure_relaxed_by_dft": {"cubic_cell_side_angstrom": 10.888, "positions_angstrom": {"Hf": [[9.736, 10.702, 4.365], [2.756, 7.232, 6.801], [9.762, 5.195, 10.261], [4.823, 9.915, 4.596], [7.533, 10.855, 6.699], [4.919, 1.604, 10.283]], "In": [[3.704, 3.653, 2.425], [5.782, 4.484, 10.295], [8.023, 0.938, 9.893], [4.455, 9.41, 9.31], [10.495, 2.33, 8.218], [0.951, 5.309, 2.079], [6.532, 3.985, 4.871], [4.805, 7.076, 1.207], [0.417, 10.741, 10.142], [9.821, 8.143, 7.379], [1.97, 8.319, 3.489], [2.64, 9.933, 1.05], [0.181, 2.319, 1.245], [7.871, 4.973, 2.001], [4.175, 1.487, 6.753], [2.422, 4.586, 10.195], [4.203, 4.395, 7.548], [7.468, 3.525, 7.722], [4.575, 6.414, 4.087], [0.738, 7.841, 10.104], [6.395, 1.917, 2.526], [6.263, 7.102, 7.134], [1.763, 0.733, 3.938], [9.666, 8.27, 1.823], [9.683, 2.775, 4.77], [7.513, 7.809, 4.308], [8.014, 8.491, 9.936], [1.21, 10.496, 6.663], [10.195, 6.087, 4.585], [6.288, 9.855, 1.42], [0.538, 5.079, 7.626], [1.93, 4.096, 5.089]], "O": [[5.688, 0.352, 5.902], [1.149, 6.072, 5.806], [9.156, 4.094, 8.689], [3.087, 10.886, 5.673], [5.697, 3.078, 6.653], [4.486, 10.643, 0.306], [4.41, 8.013, 7.742], [7.685, 4.938, 10.873], [10.55, 6.567, 8.695], [2.34, 2.622, 3.672], [5.028, 2.901, 1.024], [1.95, 3.661, 1.177], [2.843, 3.065, 6.687], [2.825, 5.38, 3.33], [9.315, 7.06, 0.133], [0.93, 0.74, 8.334], [6.018, 5.252, 8.266], [5.681, 5.524, 2.398], [6.446, 8.928, 5.756], [4.347, 0.532, 8.627], [6.546, 2.521, 9.462], [3.796, 5.653, 5.912], [5.822, 8.334, 10.732], [2.381, 9.187, 9.867], [5.109, 2.957, 3.835], [9.268, 9.899, 6.27], [0.473, 9.197, 0.917], [8.729, 9.291, 3.401], [3.972, 3.271, 9.439], [0.606, 3.865, 9.413], [0.234, 1.049, 5.484], [9.946, 1.497, 10.401], [8.499, 1.51, 7.779], [2.531, 5.764, 8.267], [4.15, 5.612, 10.834], [3.489, 8.121, 4.976], [0.34, 7.115, 2.993], [6.714, 0.969, 0.635], [3.143, 10.236, 3.119], [8.275, 1.068, 5.03], [5.893, 0.012, 3.183], [0.679, 9.704, 4.33], [10.407, 1.326, 3.014], [8.35, 4.042, 5.818], [10.11, 9.225, 9.237], [0.936, 5.991, 0.086], [0.036, 4.309, 3.838], [10.037, 4.218, 1.171], [7.151, 10.266, 8.713], [1.619, 0.866, 0.684], [1.182, 8.485, 7.103], [6.362, 6.133, 5.201], [2.983, 7.899, 1.694], [8.249, 9.59, 0.754], [7.927, 7.506, 8.196], [8.634, 6.558, 3.009], [0.105, 3.469, 6.447], [7.856, 3.276, 3.174], [5.606, 8.283, 3.128], [9.03, 7.195, 5.726]]}}, "run_times": ["r²SCAN response to a field in our DFT code, 4 runs (98 to 101 atoms): 32 to 40 s each on one H100."]}